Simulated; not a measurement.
{"formula": "Nb2MnRh5", "space_group": "Pbam", "property": "relaxed structure and formation energy", "method": {"name": "r²SCAN", "program": "dft", "known_error": "On magnetic metals in our tests, it missed measured formation enthalpies by 0.08 eV per atom and volumes by 2% on average. Its competing phases and elements may have used any of our builds. Put on one zero, their energies agreed within 0.13 meV per atom in nine of ten, but about one magnetic run in fifty ended in another state."}, "notes": ["A learned potential took the relaxation's first steps, and DFT finished it. No distortion of lower symmetry was looked for, except any that an order of spins or orbitals brings, so the crystal may be unstable against one.", "The hull is built from a list of measured and predicted phases of these elements, in the same method. Most of those were relaxed by a learned potential and then loosely by DFT, which in a few left the potential's cell as it was.", "In our tests the cohesive energies of 22 transition metals missed by 0.4 eV per atom on average, and a compound carries its elements' errors in proportion.", "The states at the Fermi level are averaged over about 0.1 eV.", "A label such as Rh1 counts that element's sites, in the structure's order.", "The formation energy is relative to bcc Nb, antiferromagnetic δ-Mn (lower in r²SCAN than its usual form) and fcc Rh.", "Our list of phases has no other structure of this formula, so none was compared.", "r²SCAN can give a metal moments that are too large, or that the real one lacks, and can choose the wrong order."], "values": {"formation_energy_eV_per_atom": -0.542, "energy_above_hull_meV_per_atom": 0, "cohesive_energy_eV_per_atom": 5.95, "band_gap_eV": 0.0, "states_at_fermi_level_per_eV_per_atom": 0.46, "unenhanced_sommerfeld_coefficient_mJ_per_K2_per_mol_of_atoms": 1.09, "density_g_per_cm3": 10.71, "volume_Å3_per_atom": 14.63, "magnetic_order": "antiferromagnetic", "kind_of_order_is_decided_in_this_method": true, "net_moment_μB_per_formula_unit": 0.0, "dimensions_of_bonding": 3, "is_polar": false, "nearest_neighbours_Å": {"Mn–Rh": 2.63, "Nb–Rh": 2.66}, "neighbours": {"Nb": "10 Rh at 2.66 to 2.81 Å and 2 Mn at 2.95 Å [cuboctahedron]", "Mn": "8 Rh (4 at 2.63, 2 at 2.69 and 2 at 2.73 Å) and 4 Nb at 2.95 Å [cuboctahedron]", "Rh1": "4 Nb at 2.71 Å, 2 Mn at 2.73 Å and 6 Rh (2 at 2.75 and 4 at 2.80 Å) [cuboctahedron]", "Rh2": "2 Mn at 2.63 Å, 4 Nb at 2.66 to 2.81 Å and 6 Rh (4 at 2.80 and 2 at 2.82 Å) [cuboctahedron]", "Rh3": "1 Mn at 2.69 Å, 4 Nb (2 at 2.70 and 2 at 2.71 Å) and 7 Rh at 2.73 to 2.82 Å [cuboctahedron]"}, "shortest_distances_of_other_pairs_Å": {"Nb–Nb": 3.68, "Mn–Mn": 3.96}, "lowest_mixture_of_other_formulas": [{"formula": "NbRh3", "space_group": "P6_3/mmc", "share_of_atoms": 0.7, "formation_energy_eV_per_atom": -0.582, "structure_is_from": "the Materials Project"}, {"formula": "Mn2Rh", "space_group": "Cmcm", "share_of_atoms": 0.188, "formation_energy_eV_per_atom": -0.39, "structure_is_from": "Alexandria"}, {"formula": "Nb2Rh", "space_group": "P4_2/mnm", "share_of_atoms": 0.113, "formation_energy_eV_per_atom": -0.365, "structure_is_from": "Alexandria"}], "energy_above_that_mixture_meV_per_atom": -21}, "structure": {"cell": {"a": 5.458, "b": 10.839, "c": 3.958}, "sites": [["Nb", "4g", 0.2045, 0.3641, 0], ["Mn", "2b", 0, 0, 0.5], ["Rh", "2d", 0, 0.5, 0.5], ["Rh", "4g", 0.2183, 0.1161, 0], ["Rh", "4h", 0.0427, 0.7531, 0.5]], "relaxed_in": "r²SCAN", "before_relaxation": {"source": "a calculated one from the Alexandria database", "space_group": "Pbam", "cell": {"a": 5.5, "b": 10.935, "c": 3.969}, "sites": [["Nb", "4g", 0.2167, 0.3669, 0], ["Mn", "2b", 0, 0, 0.5], ["Rh", "2d", 0, 0.5, 0.5], ["Rh", "4g", 0.2236, 0.1171, 0], ["Rh", "4h", 0.0309, 0.7529, 0.5]]}}, "run_times": {"relaxation_and_ground_state": ["The learned potential PET-OMat, first guess at the structure, which DFT may not use (16 atoms): 10 s on 4 vCPUs (Intel Xeon).", "r²SCAN single point (16 atoms, 48 k-points, spin-polarised): 16 s on 4 vCPUs (AMD EPYC).", "r²SCAN single point, 14 runs (spin-polarised): from 7 s (16 atoms, 180 k-points, light settings) to 2.2 min (32 atoms, 240 k-points) on 16 vCPUs, summing to 10 min.", "r²SCAN relaxation, 3 runs (spin-polarised): from 28 s (16 atoms, 180 k-points, 7 steps) to 90 s (32 atoms, 90 k-points, 5 steps) on 16 vCPUs, summing to 3.1 min.", "r²SCAN single point with band energies (32 atoms, 240 k-points, bands at 109 k-points, spin-polarised): 3.9 min on 16 vCPUs (Intel Xeon).", "Together these used 4.6 vCPU-hours."]}}